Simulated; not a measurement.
{"formula": "CaLaON", "space_group": "P4/mmm", "property": "Seebeck coefficient against doping and temperature", "of": {"carriers": "electrons"}, "method": {"name": "Boltzmann equation at a constant relaxation time, on HSE06's bands with spin–orbit coupling, as our own script fitted them to its levels and r²SCAN's", "program": "The DFT code and BoltzTraP2 26.3.1", "known_error": "In our tests on 16 doped crystals with gaps under 1 eV in r²SCAN, it missed 66 measured coefficients by 20 μV/K in the median, and nine in ten by under 70."}, "notes": ["BoltzTraP2 interpolated the bands from 264 k-points that symmetry leaves distinct, and misses further points near the edges by about 1 meV.", "Each mass is that of one parabolic band with as many electrons and the same conductivity or Seebeck coefficient. Those are of the electrons alone, and count the undoped crystal's own among them.", "The values without an axis are for grains of all orientations side by side.", "While one sign of carrier conducts, the coefficient depends on how the relaxation time changes with energy, and not on its length. The second set of values has scattering in proportion to the density of states, which in doped crystals missed measurements by more, nearly always falling short, and sometimes had the wrong sign.", "Doping only moves the Fermi level in the static crystal's bands, which is crude at 10²¹ per cm³. Phonon drag and polarons are left out, and whether the crystal can be so doped or so heated isn't calculated."], "caution": "Some of these results are doubtful; see the notes after them.", "values": {"net_doping_per_cm3": [1e+18, 1e+19, 1e+20, 1e+21], "seebeck_coefficient_microvolt_per_K": {"300 K": [-400, -209, -67, null], "600 K": [-492, -297, -128, null], "900 K": [-518, -361, -184, -85]}, "seebeck_coefficient_with_scattering_by_density_of_states_microvolt_per_K": {"300 K": [-350, -166, -41, null], "600 K": [-439, -245, -79, null], "900 K": [-473, -293, -113, -34]}, "seebeck_coefficient_by_axis_microvolt_per_K": {"a": {"300 K": [-400, -209, -67, null], "600 K": [-492, -297, -127, null], "900 K": [-514, -358, -180, -80]}, "c": {"300 K": [-400, -209, -67, null], "600 K": [-500, -306, -147, null], "900 K": [-564, -396, -231, -111]}}, "conductivity_over_relaxation_time_1e18_per_ohm_m_s": {"300 K": [0.075, 0.75, 7.0, null], "600 K": [0.072, 0.72, 6.9, null], "900 K": [0.075, 0.69, 6.7, 58]}, "conductivity_over_relaxation_time_by_axis_1e18_per_ohm_m_s": {"a": {"300 K": [0.1, 1.0, 9.8, null], "600 K": [0.1, 0.99, 9.5, null], "900 K": [0.1, 0.95, 9.1, 73]}, "c": {"300 K": [0.017, 0.17, 1.6, null], "600 K": [0.017, 0.17, 1.7, null], "900 K": [0.019, 0.18, 1.9, 30]}}, "undoped_seebeck_coefficient_microvolt_per_K": {"600 K": -223, "900 K": -168}, "undoped_seebeck_coefficient_with_scattering_by_density_of_states_microvolt_per_K": {"600 K": -496, "900 K": -386}, "undoped_seebeck_coefficient_by_axis_microvolt_per_K": {"a": {"600 K": -218, "900 K": -154}, "c": {"600 K": -289, "900 K": -342}}, "undoped_conductivity_over_relaxation_time_1e18_per_ohm_m_s": {"600 K": 0.00068, "900 K": 0.024}, "undoped_conductivity_over_relaxation_time_by_axis_1e18_per_ohm_m_s": {"a": {"600 K": 0.00094, "900 K": 0.033}, "c": {"600 K": 0.00015, "900 K": 0.0054}}, "undoped_carriers_of_each_sign_per_cm3": {"600 K": 5900000000000000.0, "900 K": 2.2e+17}, "fermi_level_above_the_conduction_band_bottom_eV": {"300 K": [-0.05, 0.02, 0.15, null], "600 K": [-0.16, -0.04, 0.14, null], "900 K": [-0.3, -0.12, 0.11, 0.5]}, "conductivity_mass_in_electron_masses": {"300 K": [0.38, 0.38, 0.4, null], "600 K": [0.39, 0.39, 0.41, null], "900 K": [0.41, 0.41, 0.42, 0.48]}, "seebeck_mass_in_electron_masses": {"300 K": [0.48, 0.48, 0.49, null], "600 K": [0.5, 0.5, 0.53, null], "900 K": [0.55, 0.55, 0.6, 0.99]}, "highest_power_factor_over_relaxation_time_1e10_W_per_m_K2_s": {"300 K": 5.9, "600 K": 21, "900 K": 42}, "doping_at_that_power_factor_per_cm3": {"300 K": 9e+20, "600 K": 9e+20, "900 K": 1e+21}, "seebeck_coefficient_at_that_power_factor_microvolt_per_K": {"300 K": -33, "600 K": -62, "900 K": -85}, "with_a_coefficient_of_at_least_100_microvolt_per_K": {"highest_power_factor_over_relaxation_time_1e10_W_per_m_K2_s": {"300 K": 3.7, "600 K": 12, "900 K": 40}, "doping_at_that_power_factor_per_cm3": {"300 K": 3e+19, "600 K": 2e+20, "900 K": 7e+20}, "seebeck_coefficient_at_that_power_factor_microvolt_per_K": {"300 K": -137, "600 K": -101, "900 K": -101}}, "gap_of_these_bands_eV": 0.9}, "structure": {"cell": {"a": 3.635, "c": 5.031}, "sites": [["Ca", "1a", 0, 0, 0], ["La", "1d", 0.5, 0.5, 0.5], ["O", "1c", 0.5, 0.5, 0], ["N", "1b", 0, 0, 0.5]], "relaxed_in": "r²SCAN", "starting_structure": "a calculated one from the Open Quantum Materials Database"}, "ground_state": {"method": "r²SCAN", "program": "dft", "energy_above_hull_meV_per_atom": 71, "magnetic_order": "none"}, "notes_on_the_results": {"notes": ["The bands are r²SCAN's, corrected by a fit to HSE06's own levels at 68 k-points. Near the edges the fit misses a point that is left out of it by about 1 meV, on average.", "The bands have a gap of 0.90 eV, against a gap of 0.29 eV in r²SCAN with spin–orbit coupling. HSE06 places f bands only roughly, so these results would be unreliable if the narrow f bands of La lay near a band edge, which this calculation doesn't tell.", "Within 0.3 eV of their bottom, the conduction bands have minima at Γ (one valley).", "The undoped crystal's own electrons and holes change the coefficient by 10 μV/K or more up to 10¹⁸ per cm³ at 900 K, and the second set's often at heavier doping and lower temperature too. Those values hang on the gap, and on giving electrons and holes the same relaxation time.", "The undoped values hang on the gap, and the coefficient above all on the assumption that electrons and holes have the same relaxation time. At 600 K they hold only for a perfect crystal, since a real one's defects can outnumber so few carriers. At 300 K the gap is too wide for the sums to give them.", "A null Seebeck coefficient at one doping is where the Fermi level would lie over 0.5 eV beyond the gap, which wasn't calculated.", "The highest power factor is sought among the dopings of 10¹⁷ to 10²¹ per cm³ that give the coefficient the carriers' own sign, and leave the Fermi level within 0.5 eV of the gap. At 300, 600 and 900 K it is still rising at one of those limits. At 300, 600 and 900 K its coefficient is under 100 μV/K in size, so the carriers' own conduction of heat would leave a poor thermoelectric.", "The remaining notes are on the crystal's structure and ground state.", "In r²SCAN, a gap as narrow as this crystal's is often half the real one, or less."]}, "run_times": {"this_property": ["r²SCAN+SOC single point with band energies, 3 runs (4 atoms, 256 k-points): from 16 s (bands at 20 k-points) to 31 s (bands at 97 k-points) on 4 vCPUs (Intel Xeon), summing to 66 s.", "r²SCAN+SOC single point with band energies (4 atoms, 256 k-points, bands at 127 k-points): 14 s on 16 vCPUs (Intel Xeon).", "Gaussian-process model of a hybrid's correction to the bands, 3 runs: 1 s each on 4 vCPUs (AMD EPYC), summing to 3 s.", "HSE06+SOC single point with band energies, 2 runs (4 atoms, 108 k-points, light settings): 31 s (bands at 20 k-points) and 32 s (bands at 28 k-points) on 16 vCPUs (Intel Xeon).", "BoltzTraP2, band interpolation and Boltzmann transport (4 atoms, 5 bands, 264 irreducible k-points): 4 s on 4 vCPUs (AMD EPYC).", "BoltzTraP2, band interpolation and search for valleys (4 atoms, 5 bands, 264 irreducible k-points): 3 s on 4 vCPUs (AMD EPYC).", "Together these used 26 vCPU-minutes."]}}